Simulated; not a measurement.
{"formula": "K6CoSe4", "space_group": "P6_3mc", "property": "surface energy and band edges", "of": {"face": "(1 1 -2 0)", "termination": "0.5 K (out of KSe), with K at 0.10 Å, K0.5Se (out of KSe) at 0.85 Å and K2CoSe2 at 2.93 Å beneath it as cut"}, "method": {"name": "r²SCAN+rVV10 on a slab, with HSE06 for the band edges that are marked so", "program": "dft"}, "notes": ["The cut isn't flat, but goes round some atoms.", "The cut breaks 14.6 K–Se (3.22 to 3.73 Å) bonds per nm², for the two new faces together.", "The slab is bare and stoichiometric. A learned potential (PET-OMat) chose its cut and starting positions, from which r²SCAN+rVV10 relaxed it, with its middle held.", "The remaining notes are on the crystal's structure and ground state.", "Without a U, the gap in r²SCAN+rVV10 of a compound with moments on an open d shell can be several times too narrow.", "r²SCAN+rVV10 can choose the wrong magnetic order, or give one to a crystal that really has none."], "caution": "Some of these results are doubtful; see the notes after them.", "values": {"surface_energy_J_per_m2": null, "ionisation_energy_eV": null, "electron_affinity_eV": null}, "structure": {"cell": {"a": 10.106, "c": 7.803}, "sites": [["K", "6c", 0.147, 0.853, 0], ["K", "6c", 0.4736, 0.5264, 0.3174], ["Co", "2b", "1/3", "2/3", 0.7021], ["Se", "2b", "1/3", "2/3", 0.0201], ["Se", "6c", 0.198, 0.802, 0.6028]], "relaxed_in": "r²SCAN+rVV10", "starting_structure": "a calculated one from the Materials Project", "slab": {"atoms": 88, "thickness_A": 20.2, "surface_cell": {"a": 7.8, "b": 17.5, "gamma": 90.0}}}, "ground_state": {"method": "r²SCAN+rVV10", "program": "dft", "energy_above_hull_meV_per_atom": 0, "magnetic_order": "antiferromagnetic"}, "notes_on_the_results": {"notes": ["Those differ slightly, which adds to the error of any difference between the runs, and can by itself fail a check.", "The slab, or the cell that it's set against, may not have kept the crystal's state of spins and orbitals, since the slab has under a quarter of that cell's gap. So its figures are unreliable, and none is given as a value."], "on_the_method": {"known_error": "None applies, since it gives no value."}}, "run_times": {"this_property": ["The learned potential PET-OMat, first guess at the structure, which DFT may not use (22 atoms): 10 s on 4 vCPUs (Intel Xeon).", "The learned potential PET-OMat, screening and relaxations of candidate slabs, 4 runs: from 86 s (at most 96 atoms, 1 face) to 4.9 min (at most 96 atoms, 11 faces) on 16 vCPUs, summing to 11 min.", "r²SCAN+rVV10 relaxation in a fixed cell, 7 runs (spin-polarised, cell with vacuum): from 90 s (44 atoms, 6 k-points, 5 steps) to 7.2 min (88 atoms, 2 k-points, 7 steps) on 16 vCPUs (AMD EPYC), summing to 26 min.", "r²SCAN+rVV10 relaxation in a fixed cell, 2 runs (spin-polarised, cell with vacuum): 6.8 min (88 atoms, 15 k-points, 4 steps) and 13 min (132 atoms, 6 k-points, 6 steps) on 32 vCPUs (AMD EPYC).", "r²SCAN+rVV10 single point, 18 runs (spin-polarised): from 37 s (44 atoms, 4 k-points, cell with vacuum) to 18 min (132 atoms, 4 k-points, cell with vacuum) on 16 vCPUs (AMD EPYC), summing to 88 min.", "r²SCAN+rVV10 single point, 2 runs (22 atoms, spin-polarised): 38 s (16 k-points) and 72 s (18 k-points) on 4 vCPUs (AMD EPYC).", "r²SCAN+rVV10 single point, 2 runs (spin-polarised, cell with vacuum): 12 min (88 atoms, 28 k-points) and 61 min (132 atoms, 24 k-points) on 32 vCPUs (Intel Xeon).", "r²SCAN+rVV10 single point with band energies, 3 runs (6 k-points, spin-polarised, cell with vacuum): from 4.5 min (66 atoms, bands at 14 k-points) to 29 min (132 atoms, bands at 14 k-points) on 16 vCPUs (AMD EPYC), summing to 45 min.", "r²SCAN+rVV10 single point with band energies (22 atoms, 12 k-points, bands at 1 k-point, spin-polarised): 32 s on 4 vCPUs (AMD EPYC).", "r²SCAN+rVV10 single point with band energies (88 atoms, 28 k-points, bands at 17 k-points, spin-polarised, cell with vacuum): 38 min on 32 vCPUs (Intel Xeon).", "HSE06 single point, 3 runs (spin-polarised): from 63 s (22 atoms, 12 k-points) to 8.7 min (66 atoms, 2 k-points, cell with vacuum) on 16 vCPUs (AMD EPYC), summing to 15 min.", "HSE06 single point, 2 runs (spin-polarised, cell with vacuum): 12 min (88 atoms, 2 k-points) and 32 min (66 atoms, 6 k-points) on 32 vCPUs (Intel Xeon).", "r²SCAN+rVV10 single point, 2 runs (66 atoms, spin-polarised, cell with vacuum): 7.3 min (4 k-points) and 87 min (36 k-points) on 16 vCPUs (AMD EPYC).", "Together these used 167 vCPU-hours.", "These runs were for 5 cuts of its faces together."]}}